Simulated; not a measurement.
{"formula": "VFeIrAl", "space_group": "F-43m", "property": "optical response and colour of a metal", "method": {"name": "r²SCAN", "program": "dft", "known_error": "In our tests on 21 metals, its reflectance near 633 nm missed the measured one by 4 percentage points in the median, but by 19 to 28 in copper, TiN and AuAl₂, and in an earlier test by 38 in VN."}, "notes": ["The spectrum is that of independent particles, without local fields or spin–orbit coupling. The free electrons' damping isn't calculated, but taken as 0.1 eV. The transitions between bands are smeared by 0.1 eV, and their lifetimes, which would smooth peaks and dips, are left out.", "A reflectance is a flat surface's at normal incidence, and the colour is that of its mirror reflection in daylight. They and ε are means over polarisations. The film is free-standing and has that mean ε, and the sunlight is AM1.5G. The sphere is far smaller than the wavelength, and a value for a range is a mean over photon energy. The dip is the lowest clear local minimum from 390 to 750 nm, and its place is only rough.", "These are the figures of the magnetic order that is given, and can change much with that order. The plasma energy and colour can be far off if the moments are false. Its magnetic order, with its orbitals, has less symmetry than the structure, and so adds to any difference between polarisations. Domains, or warmth, would average that part out.", "The lowest plasmon is taken as the first energy at which ε₁ rises through zero with an ε₂ under 2, or under 5 if that zero is sharp. The strongest peak of energy loss can lie far higher. Over 8 eV ε₁ often grazes zero, so the plasmon can be many eV wide, and another zero could have counted. Its energy hasn't been tested against measurement.", "The remaining notes are on the crystal's structure and ground state.", "r²SCAN puts the magnetic metals Cr, Fe and Co too low in energy beside many of their compounds, so one that has been made can seem unstable, most of all where that element is among its competing phases.", "r²SCAN can give a metal moments that are too large, or that the real one lacks, and can choose the wrong order."], "caution": "The crystal's structure or ground state is in some doubt; see the notes after the results.", "structure": {"cell": {"a": 5.926}, "sites": [["V", "4a", 0, 0, 0], ["Fe", "4c", 0.25, 0.25, 0.25], ["Ir", "4d", 0.75, 0.75, 0.75], ["Al", "4b", 0.5, 0.5, 0.5]], "relaxed_in": "r²SCAN", "starting_structure": "a calculated one from the Open Quantum Materials Database"}, "values": {"unscreened_plasma_energy_of_free_electrons_eV": 2.65, "lowest_plasmon_eV": 20.26, "interband_onset_eV": null, "reflectance_percent": {"450 nm": 57, "550 nm": 53, "633 nm": 56, "650 nm": 56}, "permittivity_at_633_nm": {"ε1": 5.6, "ε2": 27}, "dip_in_reflectance": {"wavelength_nm": 520, "reflectance_percent": 52}, "interband_ε2": {"0.5 eV": 52, "0.75 eV": 36, "1 eV": 43, "1.25 eV": 35, "1.5 eV": 27, "2 eV": 27, "3 eV": 21, "5 eV": 10}, "colour_CIELAB": {"L*": 78, "a*": 3, "b*": -2, "C*": 4}, "sunlight_absorbed_by_an_opaque_piece_percent": 43, "daylight_through_a_10_nm_film_percent": 18, "width_of_hyperbolic_range_eV": null, "absorption_of_a_small_sphere_in_water_um2_per_um3": {"400 to 700 nm": 10, "700 to 1350 nm": 3.8}, "mean_interband_ε2_from_800_to_2500_nm": 38}, "ground_state": {"method": "r²SCAN", "program": "dft", "energy_above_hull_meV_per_atom": 36, "magnetic_order": "antiferromagnetic"}, "notes_on_the_results": {"notes": ["The mean ε₁ first rises through zero at 0.32 eV, but with an ε₂ of 78 that is too damped to count as a plasmon. The lowest zero that is sharp, or has little loss, is the plasmon at 20.26 eV.", "The mean ε₂ of the transitions between bands is already over 1 at 0.3 eV, the lowest energy that is looked at, so no onset is given. A clear window, in which it stays under 1 just above the plasmon, is looked for only where the plasmon lies under 5 eV.", "At 633 nm, depending on the polarisation, the reflectance runs from 54 to 57%, a contrast of 3 points.", "The absorption of a small sphere of it in water has no strong, clear peak between 0.5 and 5 eV, but rises to 51 μm² per μm³ by 5 eV. The sphere's plasmon needs ε₁ near −3.5 and a small ε₂.", "From 2.65 eV to 2.81 eV, ε₁ is negative for one polarisation and positive for another, and that is the widest of several such stretches. But to count as hyperbolic it has to be larger in size than ε₂ in both, and no such range is 0.05 eV wide. Within that stretch it comes nearest at 2.77 eV, where ε is −1.8 + 25i along c and 2.1 + 25i along a.", "The order of its spins splits polarisations that the structure makes alike, so its contrast between polarisations and any hyperbolic range may owe something to that order, and aren't given as values.", "The remaining notes are on the crystal's structure and ground state.", "In its magnetic order, a distortion strains the crystal by up to 1.1%, which is averaged out in the structure that is given."]}, "run_times": {"this_property": ["r²SCAN single point with independent-particle optics (8 atoms, 864 k-points, 116 bands, k·p interpolation between the k-points, spin-polarised): 3.8 min on 4 vCPUs (AMD EPYC)."]}}